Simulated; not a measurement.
{"film": "amorphous InGaZnO₄", "gas": "N₂", "method": "Plane-wave PAW DFT in VASP 6.6.1, at Γ, in fixed periodic cells with one neutral molecule or atom of the gas. The learned potential PET-MAD-S 1.6, with D3, proposed the sites and paths, and chose the optimiser's steps. Any structure here was then relaxed on r²SCAN+rVV10's own forces, with a cutoff of 400 eV and VASP's standard PAW datasets for most non-metals. Those settings also gave the vibrations, and leave multiple bonds such as N₂'s about 1% too long. Energies are single points at those structures, with more accurate datasets and a cutoff of 600 eV, in r²SCAN+rVV10, rev-vdW-DF2, PBE0-D3(BJ) and r²SCAN. The last lacks long-range dispersion, and any of them may prefer another site or path than the first's. Spin is assumed to be absent. Energies have no zero-point or thermal term, unless they say so.", "cells": "The film is modelled by 6 periodic cells, with no surface, which were chosen from 8 for a low energy and a wide gap. First the learned potential PET-MAD-S 1.6 quenched them from the melt at a median of about 60 K/ps, with springs to keep hot anions from pairing. r²SCAN, in an earlier build of our DFT code, then aged each by keeping whichever of over 100 local disturbances lowered it, and r²SCAN+rVV10 relaxed it to zero stress. This case tried 5 of them, with their atoms relaxed again in VASP.", "check_against_measurements": "This case has no verdict of its own. r²SCAN+rVV10's medians, with zero-point energy, were compared with measurements by marks that were set beforehand. For He, Ne, H₂, O₂, Ar and N₂ in plain, melt-quenched amorphous SiO₂ they're 0.07 eV from silica glass's heats of solution on average, and five bind too strongly. That passes the mark of 0.1 eV, but is 64% of their mean size, so it shows little more than that they're small. SiO₂ of ordinary density that was built by bond switching does the same.", "known_errors": "These are in r²SCAN+rVV10, with percentages of the values' mean size. A case's cells scatter by 0.12 eV (33%) on average, as a standard deviation, so a median of five is itself rough. In cells of 22 films, nearly all of light elements, eight k-points, relaxing at the final settings, or single points in a second code (our DFT code) each moved the value by at most 0.006 eV (under 2%) on average, as did eight copies of the cell with one molecule, in the learned potential. A harder search from another seed found a site more than 0.05 eV lower in 1 of 30 cells, by 0.38 eV (57% of that one).", "film_alone": {"atoms_in_a_cell": {"Ga": 15, "In": 15, "O": 60, "Zn": 15}, "density_g_per_cm3": 6.11, "median_gap_at_Γ_eV": {"r²SCAN+rVV10": 1.43, "rev-vdW-DF2": 0.98, "PBE0-D3(BJ)": 3.34, "r²SCAN": 1.48}}, "definitions": "A cell's energy of solution is that of moving one molecule or atom from the vacuum to the lowest site found in that cell, and is negative where it binds. The gas has to stay whole, with no new covalent bond, though it may bind to a metal's ion, and H₂O, NH₃, HF and H₂ to any cation. The potential relaxed it from dozens of starts in each cell, and r²SCAN+rVV10 from the lowest few of those. A real film also has rare sites that cells so small lack, which could hold the first of a gas more tightly. The gas's vibrations are harmonic, with the film held. One whose force constant is negative or under 0.05 eV/Å² is listed as soft, and is raised to that wherever it's used. The film's strain energy is that of its atoms as they stand, with the gas taken away, minus the relaxed film's. Two of the film's atoms count as bonded up to 0.33 Å beyond their covalent radii's sum, but not a metal to a metal, Si or Ge, nor two cations that only share an edge. A bond is listed as broken or made only if their distance also changes by more than 0.5 Å.", "cells_with_a_value": 5, "free_gas_in_r²SCAN+rVV10": {"bonds_Å": [1.111], "wavenumbers_per_cm": [2500]}, "median_energy_of_solution_eV": {"r²SCAN+rVV10": 1.1, "rev-vdW-DF2": 1.33, "PBE0-D3(BJ)": 1.26, "r²SCAN": 1.48}, "methods_with_dispersion_agree": {"on_the_sign": true, "spread_eV": 0.23, "as_a_percent_of_r²SCAN+rVV10's": 21}, "r²SCAN+rVV10's_median_with_the_gas's_zero-point_energy_eV": 1.17, "by_cell": {"cell 1": {"energy_above_the_free_gas_eV": {"r²SCAN+rVV10": 1.1, "rev-vdW-DF2": 1.41, "PBE0-D3(BJ)": 1.26, "r²SCAN": 1.48}, "r²SCAN+rVV10": {"zero-point_energy_above_the_free_gas's_eV": 0.07, "gas's_wavenumbers_per_cm": [130, 140, 240, 280, 350, 2450], "gas's_bonds_Å": [1.114], "nearest_contacts_Å": "N···In 2.45, N···O 2.48, N···O 2.54, N···O 2.61, N···O 2.63, N···O 2.65", "gas's_Bader_charge": -0.09, "from_its_centre_to_the_untouched_film's_nearest_atom_Å": 1.25, "film's_largest_move_Å": "In 1.77", "film's_strain_energy_eV": 0.65, "part_of_that_which_stays_once_the_film_is_relaxed_without_the_gas_eV": 0.38, "film's_bonds_changed": {"broken": {"In–O": 2, "Zn–O": 2}, "made": {"In–O": 2, "Zn–O": 2}}, "gas's_atoms_from_its_centre_Å": "N 0.15 0.28 0.46; N -0.15 -0.28 -0.46", "film's_atoms_within_4_Å_of_that_centre": "O 1.41 1.55 -1.54; O 1.52 -2.03 -0.99; O -2.69 -0.32 -0.57; O -2.02 0.62 1.86; Ga -2.43 -1.06 1.14; In -0.44 2.19 1.87; O 2.02 -0.57 2.13; O -1.59 2.58 0.16; O -1.17 -2.18 1.80; In 2.32 -0.29 -2.10; O 1.56 2.72 0.99; Ga -3.04 1.46 0.01; In 2.71 -1.94 0.76; Ga 0.31 -2.63 -2.22; Zn 2.44 1.29 2.09; O -1.33 1.27 -3.00; O -1.50 -2.17 -2.36; Ga 0.23 2.19 -2.82; O 0.86 -1.09 -3.51; In -0.38 -3.77 0.77; Ga 2.39 2.96 -0.83; O 3.88 -0.72 -0.63"}}, "cell 2": {"energy_above_the_free_gas_eV": {"r²SCAN+rVV10": 1.5, "rev-vdW-DF2": 1.79, "PBE0-D3(BJ)": 1.68, "r²SCAN": 1.88}, "r²SCAN+rVV10": {"zero-point_energy_above_the_free_gas's_eV": 0.06, "gas's_wavenumbers_per_cm": [140, 160, 210, 290, 350, 2390], "gas's_bonds_Å": [1.119], "nearest_contacts_Å": "N···Zn 2.29, N···O 2.51, N···O 2.52, N···O 2.53, N···Zn 2.55, N···O 2.67", "gas's_Bader_charge": -0.15, "from_its_centre_to_the_untouched_film's_nearest_atom_Å": 2.06, "film's_largest_move_Å": "Zn 0.91", "film's_strain_energy_eV": 0.79, "part_of_that_which_stays_once_the_film_is_relaxed_without_the_gas_eV": 0.07, "film's_bonds_changed": {"broken": {"In–O": 2, "Zn–O": 1}, "made": {"In–O": 1, "Zn–O": 1}}, "gas's_atoms_from_its_centre_Å": "N -0.27 0.39 -0.29; N 0.27 -0.39 0.29", "film's_atoms_within_4_Å_of_that_centre": "O 0.29 -2.09 -1.58; O 2.20 1.45 0.16; Zn -0.12 -2.65 0.21; O -0.69 2.15 1.46; Zn 0.73 2.66 0.35; Zn 1.90 -1.01 -1.80; O 1.12 0.22 2.58; O -1.75 -2.07 1.00; Zn -2.84 0.02 0.95; In -1.69 -1.16 -2.21; O -2.86 0.19 -0.97; O 0.25 2.81 -1.58; Ga -0.41 1.16 3.05; O -1.98 0.09 2.67; Ga 0.71 1.60 -2.87; Ga 2.79 0.78 1.77; O -0.69 0.45 -3.30; O 2.19 0.56 -2.75; O 1.34 -2.86 1.68; O 3.34 -1.46 -0.54; Zn -1.56 -1.99 2.85"}}, "cell 3": {"energy_above_the_free_gas_eV": {"r²SCAN+rVV10": 0.39, "rev-vdW-DF2": 0.62, "PBE0-D3(BJ)": 0.54, "r²SCAN": 0.77}, "r²SCAN+rVV10": {"zero-point_energy_above_the_free_gas's_eV": 0.06, "gas's_wavenumbers_per_cm": [130, 160, 190, 230, 280, 2430], "gas's_bonds_Å": [1.116], "nearest_contacts_Å": "N···Zn 2.47, N···O 2.60, N···O 2.67, N···O 2.67, N···O 2.69, N···O 2.72", "gas's_Bader_charge": -0.11, "from_its_centre_to_the_untouched_film's_nearest_atom_Å": 2.47, "film's_largest_move_Å": "O 0.24", "film's_strain_energy_eV": 0.16, "film's_bonds_changed": "none", "gas's_atoms_from_its_centre_Å": "N 0.32 -0.28 0.37; N -0.32 0.28 -0.37", "film's_atoms_within_4_Å_of_that_centre": "Zn -0.69 -1.29 -2.23; O -2.17 0.21 1.55; O 1.27 2.43 -0.45; O 2.76 -0.40 -0.52; O -1.26 -2.13 1.51; O 0.89 -0.13 -2.77; Ga -2.78 -1.23 0.47; Zn 1.16 1.76 -2.30; O 0.33 1.06 2.94; O -2.39 -1.57 -1.34; In 0.56 2.72 1.60; O -0.23 -3.02 -1.22; In -0.95 -0.60 3.08; Ga -0.08 -3.25 0.63; Ga 2.76 -1.57 0.91; O -1.10 3.20 0.42; Ga 2.48 -0.93 -2.28; Zn 3.01 1.82 0.21; O 2.46 -0.72 2.52; O 1.76 -3.13 0.88; O -2.17 1.06 -2.97; O 2.62 2.06 2.15"}}, "cell 4": {"energy_above_the_free_gas_eV": {"r²SCAN+rVV10": 1.12, "rev-vdW-DF2": 1.33, "PBE0-D3(BJ)": 1.37, "r²SCAN": 1.51}, "r²SCAN+rVV10": {"zero-point_energy_above_the_free_gas's_eV": 0.07, "gas's_wavenumbers_per_cm": [150, 240, 250, 260, 280, 2380], "gas's_bonds_Å": [1.119], "nearest_contacts_Å": "N···O 2.57, N···O 2.57, N···O 2.58, N···O 2.59, N···Zn 2.60, N···In 2.63", "gas's_Bader_charge": -0.16, "from_its_centre_to_the_untouched_film's_nearest_atom_Å": 1.2, "film's_largest_move_Å": "O 1.45", "film's_strain_energy_eV": 0.36, "part_of_that_which_stays_once_the_film_is_relaxed_without_the_gas_eV": 0.06, "film's_bonds_changed": {"broken": {"Ga–O": 1, "In–O": 2, "Zn–O": 2}, "made": {"Ga–O": 3, "In–O": 1, "Zn–O": 1}}, "gas's_atoms_from_its_centre_Å": "N 0.24 0.10 0.49; N -0.24 -0.10 -0.49", "film's_atoms_within_4_Å_of_that_centre": "O 1.68 1.81 -0.81; O 2.07 -1.69 0.75; O -1.41 2.30 0.69; Zn -1.80 -2.06 0.52; In 1.28 -2.01 -1.46; O -0.63 -1.60 2.20; O -2.76 -0.54 -0.14; O -0.52 -2.71 -0.78; In 0.59 2.66 1.00; In -2.29 1.51 -1.01; Zn 2.76 0.15 1.15; Ga 1.65 0.88 -2.48; O -0.33 1.15 2.99; O -0.66 2.38 -2.28; O 0.35 0.03 -3.39; O 2.70 -0.61 -2.02; O 2.24 1.79 2.03; Ga 1.27 -2.25 2.50; Ga -1.49 -0.35 3.42; O -2.61 0.33 -2.70; O 2.16 -0.62 3.19; Ga 1.39 1.03 3.54"}}, "cell 5": {"energy_above_the_free_gas_eV": {"r²SCAN+rVV10": 1.01, "rev-vdW-DF2": 1.29, "PBE0-D3(BJ)": 1.25, "r²SCAN": 1.38}, "r²SCAN+rVV10": {"zero-point_energy_above_the_free_gas's_eV": 0.07, "gas's_wavenumbers_per_cm": [170, 190, 210, 250, 310, 2430], "gas's_bonds_Å": [1.115], "nearest_contacts_Å": "N···Zn 2.06, N···O 2.57, N···O 2.65, N···O 2.66, N···O 2.70, N···O 2.70", "gas's_Bader_charge": -0.12, "from_its_centre_to_the_untouched_film's_nearest_atom_Å": 2.12, "film's_largest_move_Å": "Zn 0.91", "film's_strain_energy_eV": 0.51, "film's_bonds_changed": {"broken": {"Zn–O": 1}}, "gas's_atoms_from_its_centre_Å": "N -0.34 0.19 0.40; N 0.34 -0.19 -0.40", "film's_atoms_within_4_Å_of_that_centre": "Zn 1.86 0.56 -1.58; O -2.46 -0.83 -0.62; O 0.52 -2.67 0.52; O -0.80 2.58 -0.74; O 1.01 -0.54 2.57; O 2.44 1.45 0.09; In -1.55 -2.40 0.41; In -2.17 1.17 -1.72; O -0.72 0.49 -3.04; In 1.89 1.32 2.21; O -0.21 1.83 2.62; O -2.12 -1.24 2.20; In -1.54 2.64 1.25; Zn -0.74 -0.17 3.25; Ga 1.47 -2.22 2.09; O 3.23 -1.02 -0.83; O 0.45 -2.54 -2.35; O -3.12 1.70 0.16; Ga -0.09 -1.21 -3.51; In -3.55 0.00 1.23; O 1.84 -0.27 -3.31; O 1.68 2.42 -2.41; Zn 2.37 -2.11 -2.24"}}}, "run_times": ["r²SCAN+rVV10 relaxation and vibrations of the free gas, in VASP (2 atoms): 443 s on 16 vCPUs (Intel Xeon).", "single points in r²SCAN+rVV10, then rev-vdW-DF2, then r²SCAN, then PBE0-D3(BJ), in VASP, 16 runs (2 to 107 atoms): 156 to 13,955 s each on 16 vCPUs (AMD EPYC, Intel Xeon).", "r²SCAN+rVV10 relaxation of the film alone, in VASP, 14 runs (105 atoms): 602 to 13,167 s each on 16 vCPUs (AMD EPYC).", "the search for sites and paths with the learned potential PET-MAD-S 1.6, 5 runs (107 atoms): 9,274 to 11,041 s each on 16 vCPUs (AMD EPYC, Intel Xeon).", "r²SCAN+rVV10 relaxation of the gas at a site, in VASP, 11 runs (107 atoms): 521 to 3,407 s each on 16 vCPUs (AMD EPYC, Intel Xeon).", "r²SCAN+rVV10 search for the saddle at a top, in VASP, 52 runs (107 atoms): 1,002 to 15,899 s each on 16 vCPUs (AMD EPYC, Intel Xeon).", "r²SCAN+rVV10 relaxations from both sides of the highest top, in VASP, 5 runs (107 atoms): 3,555 to 8,844 s each on 16 vCPUs (AMD EPYC).", "single points in r²SCAN+rVV10, in VASP, 10 runs (105 atoms): 1,331 to 3,102 s each on 16 vCPUs (AMD EPYC, Intel Xeon).", "r²SCAN+rVV10 vibrations of the gas in the held film, in VASP, 10 runs (107 atoms): 1,954 to 4,191 s each on 16 vCPUs (AMD EPYC, Intel Xeon)."]}